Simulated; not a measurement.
{"material": "amorphous Si₀.₆Be₀.₄O₀.₉₇N₀.₄₂ on 4H-SiC", "family": "amorphous insulators on GaN and silicon carbide", "design": {"channel": "4H-SiC", "host": "Si", "guest": "Be", "share": 0.4, "nitrogen": 0.3}, "what": "one periodic stack of amorphous Si₀.₆Be₀.₄O₀.₉₇N₀.₄₂ and 4H-SiC(0001), with two interfaces", "formula": "Be20C120H24N24O56Si150", "method": "Quenched from the melt with the learned potential PET-MAD, and partly relaxed in r²SCAN with the channel's inner planes held. The barriers use this stack's line-up, HSE06 edges for the channel, and dielectric-dependent PBE0 edges for the vibrating glass. The channel is two mirrored halves, whose backs are capped with hydrogen and face each other across a gap.", "check_against_measurements": {"summary": "Barriers for holes were compared with 18 photoemission values from three groups, mostly of simple oxides on GaN. A change of insulator within one group's values was 0.63 eV off, against 1.03 eV for predicting no change, but among the metal oxides alone it was hardly better than predicting no change. Barriers for electrons failed the same check (1.6 eV off, no better than no change), and oxynitrides, the interface's own dipole and the other properties are unchecked.", "properties": {"barrier for holes": {"bar": "missed, with an error in a change of 0.63 eV, where 0.5 was allowed and predicting no change gives 1.03", "least_change_taken_as_resolved": "0.65 eV"}}, "failed": {"barrier for electrons": "an error in a change of 1.63 eV, against a bar of 0.50 and 1.60 for predicting no change"}}, "known_limit": "Against 12 measured cases on GaN and SiC, ten of this method's conduction edges were within about 0.8 eV, as often high as low. MgO's was about 3 eV too low, and that of an oxide of Al and Ti 1.5 eV too high. So a change in the barrier for electrons between insulators was no better than predicting none.", "caveats": ["By our own rule, a cell is partly crystallised if its cations' strongest Bragg peak is over half a perfect crystal's. Glassy ones have 0.15 to 0.4 of it, and some lie between.", "The hybrid's gaps of these glasses can miss those of real films by about 2 eV either way. Silica's is 9.9 eV against a measured 8.9 (Afanas'ev and Stesmans, 2000), and MgO's barriers on GaN are 2.3 eV for holes and 0.1 for electrons, against a measured 1.2 and 2.8 (Supardan and colleagues, 2019)."], "against_photoemission": "This very pair wasn't compared. In the check's SiO₂ on 4H-SiC, the insulator's conduction edge over the channel's valence edge is 0.13 eV above one group's measured value, and the barrier for holes is 0.88 eV above one group's measured value. Nitrogen moves the valence edge, and this design may miss by another amount.", "quench_ps": 14.1, "partly_crystallised": false, "strongest_bragg_peak_of_the_cations": 0.209, "barriers_ev": {"electrons": 3.088, "holes": 0.739}, "r2scan_gap_at_one_k_point_ev": 0.308, "largest_force_left_ev_angstrom": 0.086, "structure_from_learned_potential": {"lattice_angstrom": [[9.228, 5.328, 0.0], [-9.228, 5.328, 0.0], [0.0, 0.0, 44.989]], "sites_fractional": [["Si", 0.9925, 0.4931, 0.6108], ["Si", 0.1624, 0.8333, 0.6111], ["Si", 0.9983, 0.9965, 0.6092], ["Si", 0.1673, 0.3387, 0.6091], ["Si", 0.3334, 0.6732, 0.6108], ["Si", 0.3325, 0.1672, 0.6087], ["Si", 0.493, 0.5025, 0.6094], ["Si", 0.6652, 0.8357, 0.6086], ["Si", 0.4996, 0.0049, 0.6089], ["Si", 0.6632, 0.3337, 0.6076], ["Si", 0.8327, 0.6668, 0.6073], ["Si", 0.8346, 0.1645, 0.6084], ["C", 0.1617, 0.6646, 0.5978], ["C", 0.3296, 0.9983, 0.5952], ["C", 0.1648, 0.1683, 0.5966], ["C", 0.3306, 0.5053, 0.5948], ["C", 0.4974, 0.8365, 0.5955], ["C", 0.497, 0.3365, 0.5948], ["C", 0.6638, 0.6661, 0.5956], ["C", 0.8337, 0.9994, 0.5949], ["C", 0.6682, 0.1677, 0.5949], ["C", 0.8321, 0.4987, 0.5954], ["C", 0.0002, 0.8334, 0.5942], ["C", 0.9987, 0.3336, 0.595], ["Si", 0.1656, 0.666, 0.5541], ["Si", 0.3321, 0.9991, 0.5533], ["Si", 0.1663, 0.1669, 0.5536], ["Si", 0.3328, 0.5013, 0.5531], ["Si", 0.499, 0.8337, 0.5534], ["Si", 0.4993, 0.3341, 0.553], ["Si", 0.6658, 0.6663, 0.5533], ["Si", 0.8335, 0.9999, 0.553], ["Si", 0.6669, 0.1665, 0.553], ["Si", 0.8337, 0.4996, 0.553], ["Si", 0.0008, 0.8338, 0.5528], ["Si", 0.0, 0.3339, 0.553], ["C", 0.1667, 0.5, 0.5393], ["C", 0.3333, 0.8333, 0.5393], ["C", 0.1667, 1.0, 0.5393], ["C", 0.3333, 0.3333, 0.5393], ["C", 0.5, 0.6667, 0.5393], ["C", 0.5, 0.1667, 0.5393], ["C", 0.6667, 0.5, 0.5393], ["C", 0.8333, 0.8333, 0.5393], ["C", 0.6667, 1.0, 0.5393], ["C", 0.8333, 0.3333, 0.5393], ["C", 0.0, 0.6667, 0.5393], ["C", 0.0, 0.1667, 0.5393], ["Si", 0.1667, 0.5, 0.4972], ["Si", 0.3333, 0.8333, 0.4972], ["Si", 0.1667, 1.0, 0.4972], ["Si", 0.3333, 0.3333, 0.4972], ["Si", 0.5, 0.6667, 0.4972], ["Si", 0.5, 0.1667, 0.4972], ["Si", 0.6667, 0.5, 0.4972], ["Si", 0.8333, 0.8333, 0.4972], ["Si", 0.6667, 1.0, 0.4972], ["Si", 0.8333, 0.3333, 0.4972], ["Si", 0.0, 0.6667, 0.4972], ["Si", 0.0, 0.1667, 0.4972], ["C", 0.1667, 0.6667, 0.4832], ["C", 0.3333, 0.0, 0.4832], ["C", 0.1667, 0.1667, 0.4832], ["C", 0.3333, 0.5, 0.4832], ["C", 0.5, 0.8333, 0.4832], ["C", 0.5, 0.3333, 0.4832], ["C", 0.6667, 0.6667, 0.4832], ["C", 0.8333, 0.0, 0.4832], ["C", 0.6667, 0.1667, 0.4832], ["C", 0.8333, 0.5, 0.4832], ["C", 0.0, 0.8333, 0.4832], ["C", 0.0, 0.3333, 0.4832], ["Si", 0.1667, 0.6667, 0.4412], ["Si", 0.3333, 0.0, 0.4412], ["Si", 0.1667, 0.1667, 0.4412], ["Si", 0.3333, 0.5, 0.4412], ["Si", 0.5, 0.8333, 0.4412], ["Si", 0.5, 0.3333, 0.4412], ["Si", 0.6667, 0.6667, 0.4412], ["Si", 0.8333, 0.0, 0.4412], ["Si", 0.6667, 0.1667, 0.4412], ["Si", 0.8333, 0.5, 0.4412], ["Si", 0.0, 0.8333, 0.4412], ["Si", 0.0, 0.3333, 0.4412], ["C", 1.0, 0.5, 0.4274], ["C", 0.1667, 0.8333, 0.4274], ["C", 0.0, 0.0, 0.4274], ["C", 0.1667, 0.3333, 0.4274], ["C", 0.3333, 0.6667, 0.4274], ["C", 0.3333, 0.1667, 0.4274], ["C", 0.5, 0.5, 0.4274], ["C", 0.6667, 0.8333, 0.4274], ["C", 0.5, 1.0, 0.4274], ["C", 0.6667, 0.3333, 0.4274], ["C", 0.8333, 0.6667, 0.4274], ["C", 0.8333, 0.1667, 0.4274], ["Si", 1.0, 0.5, 0.3853], ["Si", 0.1667, 0.8333, 0.3853], ["Si", 0.0, 0.0, 0.3853], ["Si", 0.1667, 0.3333, 0.3853], ["Si", 0.3333, 0.6667, 0.3853], ["Si", 0.3333, 0.1667, 0.3853], ["Si", 0.5, 0.5, 0.3853], ["Si", 0.6667, 0.8333, 0.3853], ["Si", 0.5, 1.0, 0.3853], ["Si", 0.6667, 0.3333, 0.3853], ["Si", 0.8333, 0.6667, 0.3853], ["Si", 0.8333, 0.1667, 0.3853], ["C", 0.1667, 0.6667, 0.3712], ["C", 0.3333, 0.0, 0.3712], ["C", 0.1667, 0.1667, 0.3712], ["C", 0.3333, 0.5, 0.3712], ["C", 0.5, 0.8333, 0.3712], ["C", 0.5, 0.3333, 0.3712], ["C", 0.6667, 0.6667, 0.3712], ["C", 0.8333, 0.0, 0.3712], ["C", 0.6667, 0.1667, 0.3712], ["C", 0.8333, 0.5, 0.3712], ["C", 0.0, 0.8333, 0.3712], ["C", 0.0, 0.3333, 0.3712], ["H", 0.1667, 0.6667, 0.3475], ["H", 0.3333, 0.0, 0.3475], ["H", 0.1667, 0.1667, 0.3475], ["H", 0.3333, 0.5, 0.3475], ["H", 0.5, 0.8333, 0.3475], ["H", 0.5, 0.3333, 0.3475], ["H", 0.6667, 0.6667, 0.3475], ["H", 0.8333, 0.0, 0.3475], ["H", 0.6667, 0.1667, 0.3475], ["H", 0.8333, 0.5, 0.3475], ["H", 0.0, 0.8333, 0.3475], ["H", 0.0, 0.3333, 0.3475], ["Si", 0.9993, 0.502, 0.0065], ["Si", 0.1652, 0.838, 0.9992], ["Si", 0.0029, 0.0071, 0.0013], ["Si", 0.1709, 0.336, 0.0008], ["Si", 0.3384, 0.6746, 0.9994], ["Si", 0.3324, 0.1708, 0.0015], ["Si", 0.4999, 0.5016, 0.9987], ["Si", 0.6634, 0.8344, 0.9992], ["Si", 0.5039, 0.0033, 0.0004], ["Si", 0.6611, 0.3284, 0.0], ["Si", 0.8301, 0.6738, 0.0007], ["Si", 0.8296, 0.1679, 0.9996], ["C", 0.1673, 0.67, 0.0127], ["C", 0.3349, 0.0016, 0.0129], ["C", 0.1677, 0.1708, 0.0164], ["C", 0.3341, 0.5055, 0.0132], ["C", 0.5008, 0.8373, 0.0147], ["C", 0.5009, 0.3359, 0.0142], ["C", 0.6635, 0.6694, 0.0143], ["C", 0.8316, 0.0017, 0.0129], ["C", 0.6664, 0.1677, 0.0151], ["C", 0.8307, 0.5014, 0.0123], ["C", 0.0005, 0.837, 0.0141], ["C", 0.9999, 0.3343, 0.013], ["Si", 0.1674, 0.6676, 0.0563], ["Si", 0.3338, 0.0004, 0.0557], ["Si", 0.1671, 0.1674, 0.057], ["Si", 0.3342, 0.5012, 0.0556], ["Si", 0.5006, 0.834, 0.0563], ["Si", 0.5, 0.3338, 0.056], ["Si", 0.6656, 0.6675, 0.056], ["Si", 0.8324, 0.9999, 0.0556], ["Si", 0.6658, 0.166, 0.0565], ["Si", 0.8322, 0.5, 0.0562], ["Si", 0.0003, 0.8345, 0.0561], ["Si", 0.9999, 0.3328, 0.0565], ["C", 0.1667, 0.5, 0.0698], ["C", 0.3333, 0.8333, 0.0698], ["C", 0.1667, 1.0, 0.0698], ["C", 0.3333, 0.3333, 0.0698], ["C", 0.5, 0.6667, 0.0698], ["C", 0.5, 0.1667, 0.0698], ["C", 0.6667, 0.5, 0.0698], ["C", 0.8333, 0.8333, 0.0698], ["C", 0.6667, 1.0, 0.0698], ["C", 0.8333, 0.3333, 0.0698], ["C", 0.0, 0.6667, 0.0698], ["C", 0.0, 0.1667, 0.0698], ["Si", 0.1667, 0.5, 0.1119], ["Si", 0.3333, 0.8333, 0.1119], ["Si", 0.1667, 1.0, 0.1119], ["Si", 0.3333, 0.3333, 0.1119], ["Si", 0.5, 0.6667, 0.1119], ["Si", 0.5, 0.1667, 0.1119], ["Si", 0.6667, 0.5, 0.1119], ["Si", 0.8333, 0.8333, 0.1119], ["Si", 0.6667, 1.0, 0.1119], ["Si", 0.8333, 0.3333, 0.1119], ["Si", 0.0, 0.6667, 0.1119], ["Si", 0.0, 0.1667, 0.1119], ["C", 0.1667, 0.6667, 0.126], ["C", 0.3333, 0.0, 0.126], ["C", 0.1667, 0.1667, 0.126], ["C", 0.3333, 0.5, 0.126], ["C", 0.5, 0.8333, 0.126], ["C", 0.5, 0.3333, 0.126], ["C", 0.6667, 0.6667, 0.126], ["C", 0.8333, 0.0, 0.126], ["C", 0.6667, 0.1667, 0.126], ["C", 0.8333, 0.5, 0.126], ["C", 0.0, 0.8333, 0.126], ["C", 0.0, 0.3333, 0.126], ["Si", 0.1667, 0.6667, 0.1679], ["Si", 0.3333, 0.0, 0.1679], ["Si", 0.1667, 0.1667, 0.1679], ["Si", 0.3333, 0.5, 0.1679], ["Si", 0.5, 0.8333, 0.1679], ["Si", 0.5, 0.3333, 0.1679], ["Si", 0.6667, 0.6667, 0.1679], ["Si", 0.8333, 0.0, 0.1679], ["Si", 0.6667, 0.1667, 0.1679], ["Si", 0.8333, 0.5, 0.1679], ["Si", 0.0, 0.8333, 0.1679], ["Si", 0.0, 0.3333, 0.1679], ["C", 1.0, 0.5, 0.1818], ["C", 0.1667, 0.8333, 0.1818], ["C", 0.0, 0.0, 0.1818], ["C", 0.1667, 0.3333, 0.1818], ["C", 0.3333, 0.6667, 0.1818], ["C", 0.3333, 0.1667, 0.1818], ["C", 0.5, 0.5, 0.1818], ["C", 0.6667, 0.8333, 0.1818], ["C", 0.5, 1.0, 0.1818], ["C", 0.6667, 0.3333, 0.1818], ["C", 0.8333, 0.6667, 0.1818], ["C", 0.8333, 0.1667, 0.1818], ["Si", 1.0, 0.5, 0.2239], ["Si", 0.1667, 0.8333, 0.2239], ["Si", 0.0, 0.0, 0.2239], ["Si", 0.1667, 0.3333, 0.2239], ["Si", 0.3333, 0.6667, 0.2239], ["Si", 0.3333, 0.1667, 0.2239], ["Si", 0.5, 0.5, 0.2239], ["Si", 0.6667, 0.8333, 0.2239], ["Si", 0.5, 1.0, 0.2239], ["Si", 0.6667, 0.3333, 0.2239], ["Si", 0.8333, 0.6667, 0.2239], ["Si", 0.8333, 0.1667, 0.2239], ["C", 0.1667, 0.6667, 0.2379], ["C", 0.3333, 0.0, 0.2379], ["C", 0.1667, 0.1667, 0.2379], ["C", 0.3333, 0.5, 0.2379], ["C", 0.5, 0.8333, 0.2379], ["C", 0.5, 0.3333, 0.2379], ["C", 0.6667, 0.6667, 0.2379], ["C", 0.8333, 0.0, 0.2379], ["C", 0.6667, 0.1667, 0.2379], ["C", 0.8333, 0.5, 0.2379], ["C", 0.0, 0.8333, 0.2379], ["C", 0.0, 0.3333, 0.2379], ["H", 0.1667, 0.6667, 0.2617], ["H", 0.3333, 0.0, 0.2617], ["H", 0.1667, 0.1667, 0.2617], ["H", 0.3333, 0.5, 0.2617], ["H", 0.5, 0.8333, 0.2617], ["H", 0.5, 0.3333, 0.2617], ["H", 0.6667, 0.6667, 0.2617], ["H", 0.8333, 0.0, 0.2617], ["H", 0.6667, 0.1667, 0.2617], ["H", 0.8333, 0.5, 0.2617], ["H", 0.0, 0.8333, 0.2617], ["H", 0.0, 0.3333, 0.2617], ["Si", 0.2933, 0.2596, 0.8906], ["Si", 0.7379, 0.2541, 0.8752], ["N", 0.6134, 0.3188, 0.7497], ["O", 0.8141, 0.0508, 0.7229], ["O", 0.2663, 0.7499, 0.745], ["O", 0.3336, 0.5125, 0.6979], ["Be", 0.8172, 0.5584, 0.8569], ["O", 0.0793, 0.8641, 0.7399], ["N", 0.3543, 0.9984, 0.8279], ["O", 0.4946, 0.4942, 0.9637], ["Be", 0.0837, 0.0846, 0.8562], ["N", 0.8366, 0.0733, 0.7989], ["N", 0.6048, 0.7657, 0.7001], ["O", 0.8521, 0.673, 0.6432], ["O", 0.9621, 0.6122, 0.9331], ["O", 0.9134, 0.7153, 0.8593], ["N", 0.3384, 0.6794, 0.6512], ["Si", 0.8392, 0.6653, 0.9308], ["O", 0.6509, 0.299, 0.9642], ["Be", 0.487, 0.2035, 0.7253], ["N", 0.6828, 0.5775, 0.9148], ["N", 0.4824, 0.8365, 0.9097], ["O", 0.4597, 0.5075, 0.6452], ["Si", 0.3868, 0.9014, 0.7297], ["Si", 0.1708, 0.1738, 0.9512], ["O", 0.1941, 0.0711, 0.7803], ["N", 0.1307, 0.7934, 0.7926], ["Be", 0.5153, 0.3771, 0.7651], ["O", 0.8137, 0.1781, 0.9637], ["Si", 0.5842, 0.551, 0.8835], ["O", 0.7271, 0.6745, 0.7394], ["Be", 0.6651, 0.9209, 0.7187], ["O", 0.357, 0.8716, 0.6941], ["N", 0.3513, 0.7389, 0.859], ["Si", 0.7935, 0.4164, 0.7406], ["Si", 0.721, 0.6939, 0.7024], ["O", 0.178, 0.3024, 0.8], ["N", 0.6378, 0.5034, 0.8522], ["O", 0.1939, 0.2484, 0.8599], ["O", 0.3125, 0.1721, 0.9658], ["Be", 0.3238, 0.7901, 0.8932], ["O", 0.3855, 0.4976, 0.8335], ["Si", 0.6846, 0.1871, 0.9447], ["N", 0.8767, 0.3043, 0.7519], ["O", 0.8083, 0.8926, 0.8331], ["O", 0.5995, 0.2067, 0.8527], ["Si", 0.6088, 0.6447, 0.7652], ["N", 0.5307, 0.2273, 0.6931], ["Be", 0.4529, 0.6301, 0.7163], ["Be", 0.2957, 0.5735, 0.8456], ["Be", 0.9573, 0.5146, 0.6847], ["N", 0.596, 0.9417, 0.847], ["O", 0.9979, 0.9693, 0.6453], ["Be", 0.0284, 0.9917, 0.9064], ["O", 0.8161, 0.6869, 0.9659], ["N", 0.5798, 0.5138, 0.7888], ["Si", 0.8191, 0.904, 0.7963], ["N", 0.1643, 0.1509, 0.9154], ["Be", 0.2723, 0.3227, 0.8302], ["O", 0.3573, 0.3131, 0.7552], ["Be", 0.9182, 0.8525, 0.8546], ["Si", 0.9503, 0.3714, 0.8437], ["Si", 0.2331, 0.7492, 0.6721], ["Be", 0.554, 0.7802, 0.667], ["Si", 0.192, 0.9569, 0.81], ["O", 0.6404, 0.8367, 0.9627], ["N", 0.6927, 0.1998, 0.9096], ["Be", 0.5422, 0.156, 0.7655], ["O", 0.5305, 0.0063, 0.9618], ["Si", 0.8042, 0.204, 0.785], ["O", 0.1287, 0.4604, 0.8386], ["Be", 0.9815, 0.4735, 0.7739], ["Si", 0.2375, 0.7226, 0.7805], ["Si", 0.4998, 0.1758, 0.659], ["Si", 0.4261, 0.8776, 0.8299], ["Si", 0.5265, 0.4709, 0.8241], ["O", 0.3576, 0.7132, 0.9636], ["N", 0.39, 0.0489, 0.745], ["O", 0.6355, 0.1433, 0.7893], ["N", 0.4004, 0.7945, 0.7968], ["Si", 0.9765, 0.8191, 0.6604], ["O", 0.1695, 0.3174, 0.9649], ["O", 0.6464, 0.3202, 0.6436], ["O", 0.4635, 0.6385, 0.7513], ["N", 0.4208, 0.4276, 0.9006], ["Si", 0.9396, 0.2122, 0.7283], ["O", 0.3533, 0.1677, 0.6445], ["Be", 0.5226, 0.4839, 0.9313], ["O", 0.0238, 0.0341, 0.9658], ["O", 0.5957, 0.7076, 0.8752], ["Si", 0.775, 0.0362, 0.8369], ["O", 0.0734, 0.2105, 0.7466], ["O", 0.8936, 0.7964, 0.6919], ["O", 0.9682, 0.4506, 0.6492], ["O", 0.1466, 0.5429, 0.7823], ["O", 0.9212, 0.3532, 0.8055], ["O", 0.5414, 0.9125, 0.74], ["O", 0.818, 0.4402, 0.704], ["O", 0.1664, 0.8389, 0.9633], ["Si", 0.4365, 0.1636, 0.8466], ["Si", 0.9891, 0.7509, 0.766], ["Be", 0.1305, 0.4211, 0.8039], ["O", 0.3598, 0.1588, 0.8777], ["Si", 0.9973, 0.3119, 0.6609], ["N", 0.9092, 0.5663, 0.7611], ["O", 0.9899, 0.3025, 0.6966], ["O", 0.1072, 0.6264, 0.6919], ["O", 0.4116, 0.2817, 0.8246], ["N", 0.1421, 0.8188, 0.6505], ["Si", 0.5035, 0.8399, 0.946], ["Be", 0.6549, 0.3978, 0.6893], ["Be", 0.507, 0.8016, 0.7687], ["O", 0.9042, 0.8271, 0.7841], ["O", 0.6445, 0.5339, 0.6898], ["O", 0.6638, 0.8439, 0.6438], ["N", 0.8522, 0.1935, 0.856], ["O", 0.2144, 0.8173, 0.9061], ["N", 0.8606, 0.4307, 0.8639], ["N", 0.1662, 0.3609, 0.6479], ["Be", 0.2184, 0.993, 0.7509], ["O", 0.8642, 0.1724, 0.6449], ["O", 0.9631, 0.9836, 0.8768], ["Si", 0.5277, 0.8097, 0.8748], ["O", 0.6584, 0.8052, 0.7812], ["Si", 0.2009, 0.2289, 0.7695], ["Si", 0.0982, 0.7791, 0.9304], ["Si", 0.3227, 0.5067, 0.6628], ["O", 0.5024, 0.0315, 0.6451], ["O", 0.0933, 0.9876, 0.8322], ["O", 0.9805, 0.8381, 0.9224]]}, "structure_after_r2scan": {"lattice_angstrom": [[9.228, 5.328, 0.0], [-9.228, 5.328, 0.0], [0.0, 0.0, 44.989]], "sites_fractional": [["Si", 0.9935, 0.4901, 0.6111], ["Si", 0.1635, 0.8313, 0.6105], ["Si", 0.9984, 0.9941, 0.6094], ["Si", 0.1685, 0.3353, 0.6088], ["Si", 0.3281, 0.6695, 0.6101], ["Si", 0.3332, 0.1657, 0.6089], ["Si", 0.4971, 0.5068, 0.6092], ["Si", 0.6664, 0.8346, 0.6085], ["Si", 0.4995, 0.0025, 0.609], ["Si", 0.6633, 0.3313, 0.6084], ["Si", 0.8337, 0.6665, 0.6072], ["Si", 0.8358, 0.1628, 0.6084], ["C", 0.1596, 0.6625, 0.5965], ["C", 0.3305, 0.9976, 0.595], ["C", 0.1651, 0.1655, 0.5965], ["C", 0.3315, 0.5031, 0.5949], ["C", 0.4972, 0.8341, 0.5958], ["C", 0.498, 0.3373, 0.5954], ["C", 0.6658, 0.6661, 0.5949], ["C", 0.8343, 0.9981, 0.5948], ["C", 0.669, 0.1662, 0.595], ["C", 0.8321, 0.4967, 0.596], ["C", 0.0008, 0.8323, 0.5939], ["C", 1.0, 0.3319, 0.5948], ["Si", 0.1648, 0.6656, 0.5539], ["Si", 0.3322, 0.9989, 0.5534], ["Si", 0.1662, 0.1661, 0.5537], ["Si", 0.333, 0.5007, 0.5532], ["Si", 0.499, 0.8335, 0.5536], ["Si", 0.4995, 0.3345, 0.5534], ["Si", 0.6661, 0.6661, 0.5531], ["Si", 0.8337, 0.9996, 0.5531], ["Si", 0.6672, 0.1662, 0.5533], ["Si", 0.8337, 0.4991, 0.5534], ["Si", 0.0009, 0.8336, 0.5528], ["Si", 0.0002, 0.3336, 0.5531], ["C", 0.1667, 0.5, 0.5393], ["C", 0.3333, 0.8333, 0.5393], ["C", 0.1667, 1.0, 0.5393], ["C", 0.3333, 0.3333, 0.5393], ["C", 0.5, 0.6667, 0.5393], ["C", 0.5, 0.1667, 0.5393], ["C", 0.6667, 0.5, 0.5393], ["C", 0.8333, 0.8333, 0.5393], ["C", 0.6667, 1.0, 0.5393], ["C", 0.8333, 0.3333, 0.5393], ["C", 0.0, 0.6667, 0.5393], ["C", 0.0, 0.1667, 0.5393], ["Si", 0.1667, 0.5, 0.4972], ["Si", 0.3333, 0.8333, 0.4972], ["Si", 0.1667, 1.0, 0.4972], ["Si", 0.3333, 0.3333, 0.4972], ["Si", 0.5, 0.6667, 0.4972], ["Si", 0.5, 0.1667, 0.4972], ["Si", 0.6667, 0.5, 0.4972], ["Si", 0.8333, 0.8333, 0.4972], ["Si", 0.6667, 1.0, 0.4972], ["Si", 0.8333, 0.3333, 0.4972], ["Si", 0.0, 0.6667, 0.4972], ["Si", 0.0, 0.1667, 0.4972], ["C", 0.1667, 0.6667, 0.4832], ["C", 0.3333, 0.0, 0.4832], ["C", 0.1667, 0.1667, 0.4832], ["C", 0.3333, 0.5, 0.4832], ["C", 0.5, 0.8333, 0.4832], ["C", 0.5, 0.3333, 0.4832], ["C", 0.6667, 0.6667, 0.4832], ["C", 0.8333, 0.0, 0.4832], ["C", 0.6667, 0.1667, 0.4832], ["C", 0.8333, 0.5, 0.4832], ["C", 0.0, 0.8333, 0.4832], ["C", 0.0, 0.3333, 0.4832], ["Si", 0.1667, 0.6667, 0.4412], ["Si", 0.3333, 0.0, 0.4412], ["Si", 0.1667, 0.1667, 0.4412], ["Si", 0.3333, 0.5, 0.4412], ["Si", 0.5, 0.8333, 0.4412], ["Si", 0.5, 0.3333, 0.4412], ["Si", 0.6667, 0.6667, 0.4412], ["Si", 0.8333, 0.0, 0.4412], ["Si", 0.6667, 0.1667, 0.4412], ["Si", 0.8333, 0.5, 0.4412], ["Si", 0.0, 0.8333, 0.4412], ["Si", 0.0, 0.3333, 0.4412], ["C", 1.0, 0.5, 0.4274], ["C", 0.1667, 0.8333, 0.4274], ["C", 0.0, 0.0, 0.4274], ["C", 0.1667, 0.3333, 0.4274], ["C", 0.3333, 0.6667, 0.4274], ["C", 0.3333, 0.1667, 0.4274], ["C", 0.5, 0.5, 0.4274], ["C", 0.6667, 0.8333, 0.4274], ["C", 0.5, 1.0, 0.4274], ["C", 0.6667, 0.3333, 0.4274], ["C", 0.8333, 0.6667, 0.4274], ["C", 0.8333, 0.1667, 0.4274], ["Si", 1.0, 0.5, 0.3853], ["Si", 0.1667, 0.8333, 0.3853], ["Si", 0.0, 0.0, 0.3853], ["Si", 0.1667, 0.3333, 0.3853], ["Si", 0.3333, 0.6667, 0.3853], ["Si", 0.3333, 0.1667, 0.3853], ["Si", 0.5, 0.5, 0.3853], ["Si", 0.6667, 0.8333, 0.3853], ["Si", 0.5, 1.0, 0.3853], ["Si", 0.6667, 0.3333, 0.3853], ["Si", 0.8333, 0.6667, 0.3853], ["Si", 0.8333, 0.1667, 0.3853], ["C", 0.1667, 0.6667, 0.3712], ["C", 0.3333, 0.0, 0.3712], ["C", 0.1667, 0.1667, 0.3712], ["C", 0.3333, 0.5, 0.3712], ["C", 0.5, 0.8333, 0.3712], ["C", 0.5, 0.3333, 0.3712], ["C", 0.6667, 0.6667, 0.3712], ["C", 0.8333, 0.0, 0.3712], ["C", 0.6667, 0.1667, 0.3712], ["C", 0.8333, 0.5, 0.3712], ["C", 0.0, 0.8333, 0.3712], ["C", 0.0, 0.3333, 0.3712], ["H", 0.1667, 0.6667, 0.3475], ["H", 0.3333, 0.0, 0.3475], ["H", 0.1667, 0.1667, 0.3475], ["H", 0.3333, 0.5, 0.3475], ["H", 0.5, 0.8333, 0.3475], ["H", 0.5, 0.3333, 0.3475], ["H", 0.6667, 0.6667, 0.3475], ["H", 0.8333, 0.0, 0.3475], ["H", 0.6667, 0.1667, 0.3475], ["H", 0.8333, 0.5, 0.3475], ["H", 0.0, 0.8333, 0.3475], ["H", 0.0, 0.3333, 0.3475], ["Si", 1.0, 0.5009, 0.0056], ["Si", 0.1674, 0.8362, 0.999], ["Si", 0.0037, 0.0038, 0.0008], ["Si", 0.171, 0.3325, 0.9997], ["Si", 0.34, 0.6723, 0.9992], ["Si", 0.3338, 0.1687, 0.0014], ["Si", 0.5014, 0.4988, 0.9983], ["Si", 0.6652, 0.8324, 0.9993], ["Si", 0.5047, 0.0007, 1.0], ["Si", 0.6623, 0.3257, 0.9994], ["Si", 0.8312, 0.6717, 0.0007], ["Si", 0.8311, 0.1659, 0.9997], ["C", 0.1685, 0.6682, 0.0127], ["C", 0.3362, 0.0001, 0.0129], ["C", 0.1681, 0.1684, 0.0161], ["C", 0.3346, 0.5026, 0.0127], ["C", 0.5018, 0.8355, 0.0147], ["C", 0.5023, 0.3337, 0.014], ["C", 0.6645, 0.6672, 0.0143], ["C", 0.8336, 0.0001, 0.013], ["C", 0.6671, 0.1654, 0.015], ["C", 0.8312, 0.4995, 0.0124], ["C", 0.0018, 0.8348, 0.014], ["C", 0.0014, 0.3335, 0.0128], ["Si", 0.1674, 0.6671, 0.0562], ["Si", 0.3341, 0.0002, 0.0555], ["Si", 0.1672, 0.1672, 0.0567], ["Si", 0.3341, 0.5005, 0.0552], ["Si", 0.5007, 0.8337, 0.0561], ["Si", 0.5004, 0.3333, 0.0557], ["Si", 0.6657, 0.6671, 0.0557], ["Si", 0.8327, 0.9994, 0.0554], ["Si", 0.6657, 0.1654, 0.0562], ["Si", 0.8321, 0.4995, 0.0561], ["Si", 0.0006, 0.8343, 0.0558], ["Si", 0.0004, 0.3329, 0.0562], ["C", 0.1667, 0.5, 0.0698], ["C", 0.3333, 0.8333, 0.0698], ["C", 0.1667, 1.0, 0.0698], ["C", 0.3333, 0.3333, 0.0698], ["C", 0.5, 0.6667, 0.0698], ["C", 0.5, 0.1667, 0.0698], ["C", 0.6667, 0.5, 0.0698], ["C", 0.8333, 0.8333, 0.0698], ["C", 0.6667, 1.0, 0.0698], ["C", 0.8333, 0.3333, 0.0698], ["C", 0.0, 0.6667, 0.0698], ["C", 0.0, 0.1667, 0.0698], ["Si", 0.1667, 0.5, 0.1119], ["Si", 0.3333, 0.8333, 0.1119], ["Si", 0.1667, 1.0, 0.1119], ["Si", 0.3333, 0.3333, 0.1119], ["Si", 0.5, 0.6667, 0.1119], ["Si", 0.5, 0.1667, 0.1119], ["Si", 0.6667, 0.5, 0.1119], ["Si", 0.8333, 0.8333, 0.1119], ["Si", 0.6667, 1.0, 0.1119], ["Si", 0.8333, 0.3333, 0.1119], ["Si", 0.0, 0.6667, 0.1119], ["Si", 0.0, 0.1667, 0.1119], ["C", 0.1667, 0.6667, 0.126], ["C", 0.3333, 0.0, 0.126], ["C", 0.1667, 0.1667, 0.126], ["C", 0.3333, 0.5, 0.126], ["C", 0.5, 0.8333, 0.126], ["C", 0.5, 0.3333, 0.126], ["C", 0.6667, 0.6667, 0.126], ["C", 0.8333, 0.0, 0.126], ["C", 0.6667, 0.1667, 0.126], ["C", 0.8333, 0.5, 0.126], ["C", 0.0, 0.8333, 0.126], ["C", 0.0, 0.3333, 0.126], ["Si", 0.1667, 0.6667, 0.1679], ["Si", 0.3333, 0.0, 0.1679], ["Si", 0.1667, 0.1667, 0.1679], ["Si", 0.3333, 0.5, 0.1679], ["Si", 0.5, 0.8333, 0.1679], ["Si", 0.5, 0.3333, 0.1679], ["Si", 0.6667, 0.6667, 0.1679], ["Si", 0.8333, 0.0, 0.1679], ["Si", 0.6667, 0.1667, 0.1679], ["Si", 0.8333, 0.5, 0.1679], ["Si", 0.0, 0.8333, 0.1679], ["Si", 0.0, 0.3333, 0.1679], ["C", 1.0, 0.5, 0.1818], ["C", 0.1667, 0.8333, 0.1818], ["C", 0.0, 0.0, 0.1818], ["C", 0.1667, 0.3333, 0.1818], ["C", 0.3333, 0.6667, 0.1818], ["C", 0.3333, 0.1667, 0.1818], ["C", 0.5, 0.5, 0.1818], ["C", 0.6667, 0.8333, 0.1818], ["C", 0.5, 1.0, 0.1818], ["C", 0.6667, 0.3333, 0.1818], ["C", 0.8333, 0.6667, 0.1818], ["C", 0.8333, 0.1667, 0.1818], ["Si", 1.0, 0.5, 0.2239], ["Si", 0.1667, 0.8333, 0.2239], ["Si", 0.0, 0.0, 0.2239], ["Si", 0.1667, 0.3333, 0.2239], ["Si", 0.3333, 0.6667, 0.2239], ["Si", 0.3333, 0.1667, 0.2239], ["Si", 0.5, 0.5, 0.2239], ["Si", 0.6667, 0.8333, 0.2239], ["Si", 0.5, 1.0, 0.2239], ["Si", 0.6667, 0.3333, 0.2239], ["Si", 0.8333, 0.6667, 0.2239], ["Si", 0.8333, 0.1667, 0.2239], ["C", 0.1667, 0.6667, 0.2379], ["C", 0.3333, 0.0, 0.2379], ["C", 0.1667, 0.1667, 0.2379], ["C", 0.3333, 0.5, 0.2379], ["C", 0.5, 0.8333, 0.2379], ["C", 0.5, 0.3333, 0.2379], ["C", 0.6667, 0.6667, 0.2379], ["C", 0.8333, 0.0, 0.2379], ["C", 0.6667, 0.1667, 0.2379], ["C", 0.8333, 0.5, 0.2379], ["C", 0.0, 0.8333, 0.2379], ["C", 0.0, 0.3333, 0.2379], ["H", 0.1667, 0.6667, 0.2617], ["H", 0.3333, 0.0, 0.2617], ["H", 0.1667, 0.1667, 0.2617], ["H", 0.3333, 0.5, 0.2617], ["H", 0.5, 0.8333, 0.2617], ["H", 0.5, 0.3333, 0.2617], ["H", 0.6667, 0.6667, 0.2617], ["H", 0.8333, 0.0, 0.2617], ["H", 0.6667, 0.1667, 0.2617], ["H", 0.8333, 0.5, 0.2617], ["H", 0.0, 0.8333, 0.2617], ["H", 0.0, 0.3333, 0.2617], ["Si", 0.3049, 0.2379, 0.8903], ["Si", 0.7522, 0.235, 0.8749], ["N", 0.6261, 0.2895, 0.7508], ["O", 0.8291, 0.027, 0.7216], ["O", 0.2795, 0.7228, 0.7447], ["O", 0.341, 0.5188, 0.697], ["Be", 0.8311, 0.5359, 0.8581], ["O", 0.0894, 0.8354, 0.7404], ["N", 0.3694, 0.9752, 0.8279], ["O", 0.4979, 0.4889, 0.9634], ["Be", 0.0978, 0.0602, 0.8554], ["N", 0.8574, 0.0502, 0.7997], ["N", 0.6297, 0.7391, 0.6994], ["O", 0.8517, 0.6782, 0.643], ["O", 0.9686, 0.5964, 0.9375], ["O", 0.9258, 0.6929, 0.8613], ["N", 0.3076, 0.6605, 0.6488], ["Si", 0.8464, 0.65, 0.932], ["O", 0.6551, 0.2949, 0.9636], ["Be", 0.4919, 0.1796, 0.7266], ["N", 0.6919, 0.5546, 0.9157], ["N", 0.4908, 0.8224, 0.9094], ["O", 0.4789, 0.5422, 0.6461], ["Si", 0.3969, 0.8747, 0.7288], ["Si", 0.1732, 0.1657, 0.9505], ["O", 0.2072, 0.0448, 0.7799], ["N", 0.1464, 0.7684, 0.7926], ["Be", 0.5293, 0.3496, 0.7661], ["O", 0.818, 0.1749, 0.9639], ["Si", 0.596, 0.5291, 0.8839], ["O", 0.7462, 0.6472, 0.7407], ["Be", 0.6806, 0.896, 0.7164], ["O", 0.3582, 0.8535, 0.6936], ["N", 0.3628, 0.714, 0.8591], ["Si", 0.8059, 0.3879, 0.742], ["Si", 0.7466, 0.6746, 0.7045], ["O", 0.198, 0.2791, 0.7992], ["N", 0.6517, 0.4832, 0.8529], ["O", 0.2074, 0.2242, 0.8594], ["O", 0.316, 0.1695, 0.9658], ["Be", 0.3303, 0.7656, 0.8927], ["O", 0.3983, 0.4731, 0.8336], ["Si", 0.6894, 0.1816, 0.9444], ["N", 0.8921, 0.2772, 0.7522], ["O", 0.8191, 0.8647, 0.8337], ["O", 0.6135, 0.1853, 0.8524], ["Si", 0.6246, 0.6206, 0.7657], ["N", 0.5274, 0.2142, 0.6939], ["Be", 0.4727, 0.6174, 0.7156], ["Be", 0.3084, 0.5476, 0.8463], ["Be", 0.9568, 0.5017, 0.685], ["N", 0.6089, 0.9165, 0.8468], ["O", 0.0014, 0.9673, 0.6455], ["Be", 0.0381, 0.9741, 0.9063], ["O", 0.8186, 0.6839, 0.9658], ["N", 0.5927, 0.4887, 0.7892], ["Si", 0.8343, 0.8785, 0.7969], ["N", 0.1721, 0.1342, 0.9151], ["Be", 0.2885, 0.2965, 0.8299], ["O", 0.3733, 0.2838, 0.7543], ["Be", 0.924, 0.8257, 0.8558], ["Si", 0.9631, 0.3477, 0.8432], ["Si", 0.2289, 0.7397, 0.6716], ["Be", 0.5996, 0.7138, 0.6643], ["Si", 0.207, 0.9322, 0.8099], ["O", 0.644, 0.8328, 0.963], ["N", 0.6999, 0.1851, 0.9095], ["Be", 0.5542, 0.1238, 0.7653], ["O", 0.5337, 0.0018, 0.9614], ["Si", 0.8183, 0.1758, 0.7851], ["O", 0.1422, 0.4345, 0.838], ["Be", 0.9949, 0.4451, 0.7752], ["Si", 0.2523, 0.6971, 0.7803], ["Si", 0.497, 0.1689, 0.6597], ["Si", 0.4398, 0.8529, 0.8296], ["Si", 0.5411, 0.4482, 0.8246], ["O", 0.3608, 0.7097, 0.9634], ["N", 0.4021, 0.021, 0.745], ["O", 0.6475, 0.1037, 0.788], ["N", 0.4162, 0.7699, 0.7964], ["Si", 0.9847, 0.8178, 0.6603], ["O", 0.1677, 0.3083, 0.9639], ["O", 0.6451, 0.3124, 0.6442], ["O", 0.4824, 0.6153, 0.7506], ["N", 0.4314, 0.4058, 0.9007], ["Si", 0.9537, 0.1881, 0.728], ["O", 0.3541, 0.1678, 0.6447], ["Be", 0.5295, 0.4669, 0.9317], ["O", 0.0263, 0.0262, 0.9652], ["O", 0.6071, 0.6869, 0.8771], ["Si", 0.7885, 0.0117, 0.8372], ["O", 0.0895, 0.1847, 0.7456], ["O", 0.915, 0.7874, 0.6932], ["O", 0.9698, 0.4403, 0.6496], ["O", 0.1614, 0.5166, 0.7824], ["O", 0.9243, 0.3272, 0.8058], ["O", 0.5517, 0.8807, 0.7373], ["O", 0.8239, 0.4088, 0.7051], ["O", 0.1762, 0.8369, 0.9632], ["Si", 0.4494, 0.1391, 0.8469], ["Si", 0.0017, 0.7226, 0.7667], ["Be", 0.1617, 0.4036, 0.8038], ["O", 0.3718, 0.1362, 0.878], ["Si", 0.0029, 0.302, 0.6612], ["N", 0.9235, 0.5381, 0.7621], ["O", 0.0014, 0.2835, 0.6967], ["O", 0.1009, 0.6225, 0.6919], ["O", 0.4267, 0.2585, 0.8248], ["N", 0.1445, 0.816, 0.6497], ["Si", 0.5079, 0.8337, 0.9456], ["Be", 0.6646, 0.3761, 0.6914], ["Be", 0.5223, 0.7779, 0.7678], ["O", 0.9182, 0.7996, 0.7852], ["O", 0.6732, 0.5208, 0.6889], ["O", 0.6696, 0.8359, 0.6437], ["N", 0.8634, 0.17, 0.8562], ["O", 0.2161, 0.7833, 0.9069], ["N", 0.8771, 0.4101, 0.8638], ["N", 0.1726, 0.3557, 0.6476], ["Be", 0.23, 0.963, 0.751], ["O", 0.8693, 0.1665, 0.6446], ["O", 0.9767, 0.963, 0.8764], ["Si", 0.538, 0.7883, 0.8752], ["O", 0.6747, 0.783, 0.7809], ["Si", 0.2162, 0.2022, 0.7687], ["Si", 0.1057, 0.7608, 0.9314], ["Si", 0.3188, 0.5125, 0.6623], ["O", 0.4981, 0.0263, 0.6448], ["O", 0.1097, 0.9659, 0.8317], ["O", 0.9894, 0.819, 0.9222]]}, "definitions": "The barrier for holes is the channel's valence edge less the insulator's, and that for electrons is the insulator's conduction edge less the channel's. By our own rule, the glass's valence edge passes over one filled level for every 20 anions, which in oxides usually puts it 0.2 to 0.7 eV under the highest, and with nitrogen can put it further. Its conduction edge passes over up to as many empty levels that are spread over fewer than ten atoms.", "run_times": ["r²SCAN and HSE06 on the channel's crystal (8 atoms): 8 s on 16 vCPUs (Intel Xeon).", "melt, quench and vibrations of the glass with PET-MAD, 6 runs (131 atoms): 2,551 to 3,394 s each on 4 vCPUs (AMD EPYC).", "r²SCAN relaxation of the glass in the DFT code, 6 runs (131 atoms): 163 to 648 s each on 16 vCPUs (AMD EPYC, Intel Xeon).", "levels of the glass in the DFT code, once with HSE06 and twice with dielectric-dependent PBE0, 6 runs (131 atoms): 160 to 333 s each on 16 vCPUs (AMD EPYC, Intel Xeon).", "melt and quench of the insulator on the channel with PET-MAD, 10 runs (298 atoms): 1,390 to 1,984 s each on 16 vCPUs (AMD EPYC).", "r²SCAN relaxation of the stack in the DFT code, 10 runs (394 atoms): 148 to 304 s each on 16 vCPUs (AMD EPYC, Intel Xeon)."]}